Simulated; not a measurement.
{"step": "BH3* + Br* → BH2* + HBr*", "face": "W(110)", "about": "Part of a network of reactions for the thermal atomic layer deposition of W on itself. The slab was cut from the crystal at rev-vdW-DF2's lattice (a = 3.172 Å), and is 6.7 Å thick, with its lowest 50% of atoms held. In rev-vdW-DF2's tests of this slab with Cl, CO and an adatom, a finer k-mesh than the energies' moved an energy of adsorption by up to 0.04 eV (2.1%), a wider cell (where the site was the same) by 0.010 eV (0.5%), and more held layers by 0.02 eV (0.8%), where the percentages are of those energies' mean size.", "method": "Plane-wave PAW DFT in our DFT code. rev-vdW-DF2 made the structures and vibrations, from starts that learned potentials proposed, and r²SCAN+rVV10, optB88-vdW and RPBE are single points on those structures. optB88-vdW is close kin to rev-vdW-DF2, so their agreement shows little, and RPBE has no dispersion, so it binds large fragments too weakly. A star marks what is adsorbed. Each fragment is alone in its cell on a clean face, where a film that grows is crowded and rough. Energies are electronic, with no zero-point energy unless they say so. The slab is W64, with its lowest 32 atoms held, in a cell of 1.14 nm² by 22.5 Å, with a dipole correction. Its k-mesh is 3×3 for structures and 3×3 for energies, which are extrapolated from a Gaussian smearing of 0.2 eV. Each energy had a search for lower electronic states. rev-vdW-DF2's also tested for a magnet, and the other methods have spin only where it found one. Wavenumbers are with the slab held still, so by the reduced mass the stretch of a bond to one of its atoms is too low, by up to about half where that atom is much the lighter. Reactants and products are each at their lowest found, and apart, from runs that aren't among those timed here. Atoms count as bonded within 1.22 times the sum of their covalent radii plus 0.1 Å, and hollows of different stacking aren't told apart.", "search": "The learned potential PET-MAD began 36 scans and 80 guesses with the bonds half made, and refined the lowest, which it also tried at 24 other places. Another learned potential climbed from 32 copies of the lowest tops. DFT tried 2 of the lowest paths, and a lower one may exist. Moves between sites and conformers are taken to be faster than the step. One calculator jumped between all these structures, which is the likely cause of any warning on its trajectory's energy.", "known_errors": ["Against 15 barriers of small molecules on Ru, Rh, Ir and NiAl, derived from measurements (three are those of functionals that match molecular beams, one of them RPBE), the mean absolute error was 0.41 eV (46% of the mean size) in rev-vdW-DF2, 0.50 (55%) in r²SCAN+rVV10, 0.35 (39%) in optB88-vdW and 0.16 (18%) in RPBE. On average rev-vdW-DF2 put the 7 from the gas 0.56 eV (77%) too low, the 5 splittings on the surface 0.29 eV (31%) too low and the 3 recombinations 0.28 eV (22%) too high. In rev-vdW-DF2, 29 differences between them of over 0.2 eV (0.87 on average) were 58% off, and 86% had the right sign. So rev-vdW-DF2 missed our pass mark (0.2 eV and 25%, with differences under 50% off and 85% right in sign). RPBE met it. Trends between faces are barely tested. No measured case had a halogen, a precursor or a large ligand, or was on Mo or a silicide.", "A random 162 steps were searched again on PET-MAD alone, about three times as hard and from another seed. In rev-vdW-DF2 its top was over 0.1 eV lower (about 14% of a typical barrier) in 24, and that much higher in 11. Only 10 of the lower ones were converged saddles that lead to the products, and those were at most 0.5 eV lower.", "As a test of the program alone, VASP made r²SCAN+rVV10 single points on the same structures for 1099 steps of smaller fragments without spin. Its barriers differed from our DFT code's by a mean 0.004 eV (0.6% of their mean size), and by at most 0.03."], "outcome": "The top is a saddle that was converged on DFT's forces, with a negative curvature along its mode. DFT relaxations from its two sides gave the structures before and after it. Those could stop at 0.05 eV/Å, so either may be a shelf and no true minimum.", "top_above_the_reactants_eV": {"rev-vdW-DF2": 2.72, "r²SCAN+rVV10": 2.97, "optB88-vdW": 2.67, "RPBE": 2.55, "range": "0.42 eV, 15% of their mean size (0.30 eV without RPBE)"}, "reaction_energy_eV": {"rev-vdW-DF2": 2.28, "r²SCAN+rVV10": 2.41, "optB88-vdW": 2.26, "RPBE": 2.08, "range": "0.33 eV, 15% of their mean size (0.15 eV without RPBE)", "signs": "agree"}, "rates": {"about": "By transition-state theory, at kT/h over the highest in free energy of the top and the two sides, with no tunnelling, diffusion or count of equivalent paths. Where two fragments meet, a constant is per site, and is to be multiplied by both coverages. The adsorbate's atoms vibrate harmonically on a rigid slab, with imaginary modes and those under 50 cm⁻¹ raised to that, which understates the entropy of what is loosely bound.", "°C": [200, 300, 400], "forward": {"rev-vdW-DF2_zero_point_change_to_the_top_eV": -0.09, "rev-vdW-DF2_prefactor_over_the_top_at_300_°C_per_s": "6.6e+13", "log10_rate_constant_per_s": {"rev-vdW-DF2": [-14.3, -9.3, -5.8], "r²SCAN+rVV10": [-16.9, -11.5, -7.6], "optB88-vdW": [-13.8, -8.8, -5.4], "RPBE": [-12.5, -7.8, -4.5], "range": [4.4, 3.7, 3.1], "range_without_RPBE": [3.1, 2.7, 2.2]}}, "backward": {"rev-vdW-DF2_zero_point_change_to_the_top_eV": 0.0, "rev-vdW-DF2_prefactor_over_the_top_at_300_°C_per_s": "1.5e+12", "log10_rate_constant_per_s": {"rev-vdW-DF2": [7.4, 8.2, 8.8], "r²SCAN+rVV10": [6.2, 7.2, 7.9], "optB88-vdW": [7.7, 8.5, 9.1], "RPBE": [7.1, 8.0, 8.6], "range": [1.5, 1.3, 1.2], "range_without_RPBE": [1.5, 1.3, 1.2]}}}, "in_rev-vdW-DF2": {"apart": {"BH3*": "B to 3 W; H to 1 W (×3)", "Br*": "Br to 3 W", "BH2*": "B to 4 W; H to 1 W (×2)", "HBr*": "Br to 1 W"}, "along_the_path": {"before": {"eV_against_the_top_on_the_structures_mesh": -2.74, "parting_B1–H4_Å": 1.27, "forming_H4–Br5_Å": 3.95, "bonded": "B to 3 W; H to 1 W (×3); Br to 3 W"}, "top": {"eV_against_the_top_on_the_structures_mesh": 0.0, "parting_B1–H4_Å": 4.05, "forming_H4–Br5_Å": 1.47, "bonded": "B to 3 W; H to 1 W; Br to 1 W"}, "after": {"eV_against_the_top_on_the_structures_mesh": -0.05, "parting_B1–H4_Å": 4.12, "forming_H4–Br5_Å": 1.46, "bonded": "B to 3 W; H to 1 W; Br to 1 W"}}, "at_the_top": {"bonds_to_the_slab_Å": {"B1–W(s)": [2.2, 2.36, 2.37], "H2–W(s)": [1.86], "Br5–W(s)": [2.79]}, "own_bonds_Å": {"B1–H2": 1.32, "B1–H3": 1.21, "H4–Br5": 1.47}, "bader_charge_e": -0.69, "bader_charges_e": {"B1": 0.35, "H2": -0.48, "H3": -0.55, "H4": 0.12, "Br5": -0.13}, "work_function_eV": {"clean": 5.02, "with_it": 4.58}, "d_band_centre_of_the_bonded_atoms_when_clean_eV": 0.0, "largest_move_of_a_slab_atom_Å": 0.09, "wavenumbers_cm-1": "25i 40 84 161 218 238 398 406 504 559 656 1436 1706 2170 2505", "structure_Å": "B1 0.00 0.00 1.59; H2 -1.04 0.75 1.92; H3 0.49 -0.33 2.64; H4 2.76 2.40 3.34; Br5 2.52 3.71 2.72; W(s) -1.30 0.94 0.09; W(s) -0.39 -1.71 0.01; W(s) 1.49 0.93 -0.01; W(s) 3.30 3.49 0.05"}}, "run_times": ["a search for a fragment's poses with the learned potential PET-MAD (68 atoms): 71 s on 16 vCPUs (AMD EPYC).", "a search for a step's saddles with the learned potential PET-MAD (69 atoms): 1,353 s on 16 vCPUs (AMD EPYC).", "rev-vdW-DF2 search for a saddle and its ends in our DFT code, with the learned potential PET-MAD choosing the steps, 2 runs (69 atoms): 917 to 5,348 s each on 16 vCPUs (AMD EPYC, Intel Xeon).", "rev-vdW-DF2 relaxation of a slab in our DFT code (64 atoms): 78 s on 16 vCPUs (Intel Xeon).", "rev-vdW-DF2 single point on a slab in our DFT code, with a search for lower electronic states, 3 runs (64 to 69 atoms): 35 to 939 s each on 16 vCPUs (AMD EPYC, Intel Xeon).", "r²SCAN+rVV10 single point on a slab in our DFT code, with a search for lower electronic states, 2 runs (64 to 69 atoms): 130 to 196 s each on 16 vCPUs (AMD EPYC, Intel Xeon).", "optB88-vdW single point on a slab in our DFT code, with a search for lower electronic states, 2 runs (64 to 69 atoms): 75 to 126 s each on 16 vCPUs (AMD EPYC, Intel Xeon).", "RPBE single point on a slab in our DFT code, with a search for lower electronic states, 2 runs (64 to 69 atoms): 36 to 117 s each on 16 vCPUs (AMD EPYC, Intel Xeon).", "searches for saddles and their ends with a learned potential, and not DFT (69 atoms): 33 s on one shared H100.", "rev-vdW-DF2 force constants of an adsorbate by finite differences in our DFT code (69 atoms): 641 s on 16 vCPUs (AMD EPYC)."]}